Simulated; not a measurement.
{"formula": "LiNiCo2F8", "space_group": "Cmmm", "property": "Bader charges", "method": {"name": "r²SCAN+U (U = 2.4 eV on Ni and 2.3 eV on Co), with Bader's analysis of the density", "program": "our DFT code", "known_error": "In our tests on over 100 crystals, our DFT code's and VASP's mean charges of an element differed by 0.01 e in the median, and by about 0.3 e at most, in perchlorates, where our DFT code's match a calculation with all the electrons."}, "notes": ["A Bader charge is not an oxidation state: in a salt it's usually smaller, and in an alloy it also counts how the atoms share the space.", "Our own script averages the atoms' charges, and gives any maximum of the density on a bond between two like atoms of a non-metal or metalloid to those atoms.", "Electrons between the atoms, as in an electride, count as an atom's unless the density has a maximum there.", "The remaining notes are on the crystal's structure and ground state.", "r²SCAN+U can choose the wrong magnetic order, or give one to a crystal that really has none."], "caution": "The crystal's structure or ground state is in some doubt; see the notes after the results.", "values": {"mean_charges_e": {"Li": 0.93, "Ni": 1.52, "Co": 1.8, "F": -0.75}, "mean_basin_volumes_Å3": {"Li": 3.0, "Ni": 8.7, "Co": 8.1, "F": 12.9}}, "structure": {"cell": {"a": 6.443, "b": 6.557, "c": 6.2}, "sites": [["Li", "2a", 0, 0, 0], ["Ni", "2d", 0, 0, 0.5], ["Co", "4l", 0, 0.5, 0.2455], ["F", "4i", 0, 0.3077, 0], ["F", "4j", 0, 0.3057, 0.5], ["F", "8o", 0.2024, 0, 0.2562]], "relaxed_in": "r²SCAN+U (U = 2.4 eV on Ni and 2.3 eV on Co)", "starting_structure": "a calculated one from the Alexandria database"}, "ground_state": {"method": "r²SCAN+U", "program": "our DFT code", "energy_above_hull_meV_per_atom": 16, "magnetic_order": "ferrimagnetic"}, "notes_on_the_results": {"notes": ["The remaining notes are on the crystal's structure and ground state.", "The ground state's Fermi level lies about 0.2 eV above a gap of about 1.0 eV, with 1 electron between them for every 12 atoms, and about 0.2 eV below a gap of about 2.0 eV, with 1 hole between them for every 12 atoms.", "The crystal comes out as a metal with its U, which suits insulators: a U favours moments, and an order of charges or orbitals that would open a gap can be missed."]}, "run_times": {"this_property": ["Our DFT code, r²SCAN+U single point with Bader charges (12 atoms, 640 k-points, spin-polarised): 63 s on 16 vCPUs (Intel Xeon)."]}}